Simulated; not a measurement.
{"formula": "Ca2TiO4", "space_group": "Pnma", "property": "point defect", "of": {"defect": "Nb on Ti's site"}, "method": {"name": "DD-RSH-CAM supercell at one k-point, with the atoms held where r²SCAN left them after a search in PBEsol, and corrected for its size", "program": "VASP 6.6.1, with our DFT code for the band gap and the permittivities, and pydefect 0.10.1 for the correction", "known_error": "Seventeen donors' levels were 0.19 eV from measured ones on average, but the six deeper than 0.1 eV were 0.4 off and the worst 1.7."}, "notes": ["Charges from +1 to −1 were calculated, in a supercell of 112 atoms whose images lie 12.7 Å apart. There, at one mean-value k-point, away from Γ, VASP relaxed eleven defect structures with PBEsol, and then, with r²SCAN, the best at each charge that the defect held. A relaxation stops, often at its first step in the second functional, once it is predicted to gain under 4 meV more in the first or 8 meV in the second, and that gain is counted. One that runs out of steps may have up to 50 meV left. The size correction (after Kumagai and Oba) uses a static permittivity of 8.2 to 8.6 by axis.", "Where Nb has a partly filled d or f shell, its levels are less sure, since its structures and spins come from semilocal functionals, and a hybrid too can misplace such a shell.", "Each charge's spin was chosen at a k-point that splits degenerate levels, and in PBEsol unless another came close there, so a higher one may be the true one. Only the nearest neighbours are listed, so longer bonds may be left out.", "The remaining notes are on the crystal's structure and ground state.", "In a wide-gap oxide of Ti, V, Nb, Ta, Mo or W, the gap in r²SCAN is typically 0 to 15% below the measured edge of absorption, by our tests."], "caution": "Some of these results are doubtful; see the notes after them.", "values": {"host_band_gap_eV": 7.65, "stable_charges": [1, 0, -1], "transition_levels": [{"charges": "+1/0", "above_valence_band_eV": 5.81, "below_conduction_band_eV": 1.84}, {"charges": "0/-1", "above_valence_band_eV": 7.23, "below_conduction_band_eV": 0.42}]}, "structure": {"cell": {"a": 11.356, "b": 6.754, "c": 5.39}, "sites": [["Ca", "4a", 0, 0, 0], ["Ca", "4c", 0.2223, 0.25, 0.4929], ["Ti", "4c", 0.4038, 0.25, 0.9351], ["O", "4c", 0.0479, 0.25, 0.7152], ["O", "4c", 0.4071, 0.25, 0.2755], ["O", "8d", 0.1633, 0.5397, 0.2802]], "relaxed_in": "r²SCAN", "starting_structure": "a guess, made by putting other elements into another crystal's structure, and relaxing or resizing it with learned potentials"}, "ground_state": {"method": "r²SCAN", "program": "our DFT code", "energy_above_hull_meV_per_atom": 0, "magnetic_order": "none"}, "notes_on_the_results": {"notes": ["VASP then ran DD-RSH-CAM on three of the defect's structures and on the perfect cell, with the atoms held. Those are the states that were stable in r²SCAN or might become so, with any other spin that lay lowest in PBEsol but that neither of the two could hold, and the hybrid hasn't tested any other charge. The valence-band top is the perfect cell's highest level, moved by r²SCAN's step from its k-point to the true top, and the gap of 7.7 eV is DD-RSH-CAM's by our DFT code. DD-RSH-CAM's share of exact exchange falls from 100% at short range to 31% at long range, which is the inverse of the crystal's electronic permittivity, and is half way between at 0.3 Å. Where a band edge is made of d levels whose shell isn't full, DD-RSH-CAM's gap can be far too wide: by 1 to 3 eV in the monoxides from MnO to NiO (Liu et al., 2020, J. Phys.: Condens. Matter 32, 015502). In our tests it is 0.7 eV too wide in TiO₂, whose shell is empty, and in LiCoO₂, whose cobalt has no moment, it is 6.5 eV where HSE06 gives 4.2.", "As the Fermi level rises through the gap, the defect's charge goes from +1 to 0, then −1. (+1/0) lies 5.81 eV above the valence-band top and 1.84 eV below the conduction-band bottom. (0/−1) lies 7.23 eV above the valence-band top and 0.42 eV below the conduction-band bottom.", "Counting from the valence-band top, the study from r²SCAN's energies, in HSE06's gap of 5.8 eV, has (+1/0) at 4.67 eV; (0/−1) at 5.58 eV. That puts (+1/0) 1.16 eV and (0/−1) 0.25 eV below HSE06's conduction-band bottom.", "At a charge of +1, it has 4 O at 1.87 Å, where Ti had 4 O at 1.82 Å. At a charge of 0, with one unpaired electron and 87% of the atoms' spin on one Nb, it has 4 O at 1.93 to 1.98 Å, where Ti had 4 O at 1.82 Å. At a charge of −1, it has 4 O at 1.93 to 2.05 Å, where Ti had 4 O at 1.82 Å.", "In the study in r²SCAN, the last electron at a charge of −1 is bound hardly more deeply, if at all, than one that traps itself in the perfect crystal, which gains 0.63 eV with its self-interaction avoided. So it may belong or pass to the host, and that charge may not be stable."]}, "run_times": {"this_property": ["Our DFT code, r²SCAN DFPT permittivity and Born charges with their ground state (28 atoms, 24 k-points, further k-points of its own for the field's response): 18 s on 16 vCPUs (AMD EPYC).", "Our DFT code, RPA@r²SCAN dielectric matrix at one q-point with its ground state (28 atoms, 2 k-points, 1,725 empty bands, 150 eV screening cutoff): 77 s on 16 vCPUs (AMD EPYC).", "Our DFT code, DD-RSH-CAM single point (28 atoms, 18 k-points): 93 s on 16 vCPUs (AMD EPYC).", "Our DFT code, r²SCAN single point (28 atoms, 24 k-points): 15 s on 4 vCPUs (AMD EPYC).", "Our DFT code, HSE06 single point (28 atoms, 18 k-points): 84 s on 16 vCPUs (AMD EPYC).", "Our DFT code, r²SCAN single point with band energies (28 atoms, 64 k-points, bands at 4 k-points): 12 s on 16 vCPUs (AMD EPYC).", "Our DFT code, r²SCAN DFPT Γ-point phonons, permittivity and Born charges with their ground state (28 atoms, 24 k-points, further k-points of its own for the field's response): 58 s on 16 vCPUs (AMD EPYC).", "pydefect, finite-size charge corrections, 12 runs: 2 to 3 s each on 4 vCPUs, summing to 32 s.", "Its runs, timed or not, include those on the perfect crystal, and the semilocal search for the defect's structures."]}}